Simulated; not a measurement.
{"formula": "Cs3Rb2NaBr6", "space_group": "C2/m", "property": "orbital make-up of the electronic states", "method": {"name": "r²SCAN+rVV10, with Löwdin's projections of the states", "program": "our DFT code", "known_error": "In our tests on 61 crystals, our DFT code and VASP agreed within 0.05 eV on a centre and 1 point on a share nine times in ten, but another choice of orbitals often changes a share by 10 to 60% of itself, and typically moves a centre by 0.1 eV, or by 0.3 for an early metal's d and 0.7 for a metal's p."}, "notes": ["Our DFT code projects the states on free atoms' orbitals, made orthogonal by Löwdin's method, and our own script averages over energy, so counts and shares are approximate.", "A shell's centre is the mean energy of the middle 80% of its filled states, over all its element's atoms, and its marks are the means around their 10% and 90% points. Its count includes its share of the bonds, so a formally empty shell has one too.", "Energies are from the valence-band top, and states are counted down to −17 eV. A shell may have gaps between its marks, so its centre is a mean and needn't be a level. Weight in a distant band can pull a mark far out, and the centre too.", "The shares of the highest filled and the lowest empty state are means over any states that are degenerate with them. Those within 0.3 eV can differ, since a flatter band nearby can outweigh that state.", "The empty d shell of Cs isn't projected on, so the other atoms' shares take in part of that weight.", "These states are calculated without spin–orbit coupling, which would split Br 4p, Cs 5p and Rb 4p.", "The remaining notes are on the crystal's structure and ground state.", "The gap of a halide in r²SCAN+rVV10 is typically 25 to 35% too narrow, by our tests."], "caution": "Some of these results are doubtful; see the notes after them.", "values": {"filled_shells": {"Cs 5p": {"electrons_per_atom": 6.0, "centre_eV": -6.43, "lower_mark_eV": -6.6, "upper_mark_eV": -6.3}, "Rb 4p": {"electrons_per_atom": 6.0, "centre_eV": -8.7, "lower_mark_eV": -8.8, "upper_mark_eV": -8.6}, "Br 4p": {"electrons_per_atom": 5.8, "centre_eV": -0.41, "lower_mark_eV": -0.9, "upper_mark_eV": -0.1}}, "shares_within_0.3_eV_of_the_valence_band_top_percent": {"Br 4p": 97, "the rest": 3}, "shares_within_0.3_eV_of_the_conduction_band_bottom_percent": {"Br 4p": 2, "the rest": 98}, "shares_of_the_highest_filled_state_percent": {"Br 4p": 98, "the rest": 2}, "shares_of_the_lowest_empty_state_percent": {"the rest": 100}}, "structure": {"cell": {"a": 8.39, "b": 14.461, "c": 8.504, "beta": 109.2}, "sites": [["Cs", "2a", 0, 0, 0], ["Cs", "4g", 0, 0.3252, 0], ["Rb", "4h", 0, 0.1645, 0.5], ["Na", "2d", 0, 0.5, 0.5], ["Br", "4i", 0.2663, 0, 0.7285], ["Br", "8j", 0.226, 0.3456, 0.7173]], "relaxed_in": "r²SCAN+rVV10", "starting_structure": "a calculated one from the Alexandria database"}, "ground_state": {"method": "r²SCAN+rVV10", "program": "our DFT code", "energy_above_hull_meV_per_atom": 49, "magnetic_order": "none"}, "notes_on_the_results": {"notes": ["The highest energy at which Cs 5p holds most of the states is −6.27 eV, and the next band begins 5.10 eV above that. The highest energy at which Rb 4p holds most of the states is −8.62 eV, and the next band begins 1.95 eV above that.", "The rest of the states lies in shells that aren't named, such as most elements' outer s, or in no orbital, as between the atoms. At the conduction-band bottom it is so large that the named shells are a poor description. Most metals' empty p shells aren't projected on, so their neighbours' counts and shares take in part of that weight."]}, "run_times": {"this_property": ["Our DFT code, r²SCAN+rVV10 single point with density of states (12 atoms, 48 k-points, 448-point k-mesh for the density of states): 49 s on 16 vCPUs (Intel Xeon)."]}}